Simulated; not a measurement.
{"material": "amorphous SiO₂/largely crystalline HfO₂ with an oxide layer of 50% Ce and 50% Sc", "family": "dipole layers between amorphous silica and largely crystalline hafnia", "design": {"dopant": "Sc", "codopant": "Ce", "share": 50}, "added_cations_1e14_per_cm2": {"Ce": 3.63, "Sc": 3.63}, "method": "Learned potentials made this structure. NEP89 quenched the two films, and PET-MAD relaxed them, and then, with every mass set to 25 u, melted the middle of the stack at 5000 K, held it at 3200 K for 4.5 ps, cooled it to 1400 K in 9 ps and then to 100 K, and relaxed it. r²SCAN at 500 eV (PAW, Γ point, dipole correction) then relaxed it for up to 12 steps, towards 0.12 eV/Å. Atoms tagged 0 stayed where the potentials put them, and those tagged 2 moved as one body. The undoped stacks' and crystalline oxides' values were calculated beforehand in the DFT code, with the same PAW files. A threshold shift is the vacuum step of a blank, which is the same stack with a layer of HfO₂, less this stack's.", "check_against_measurements": "This method missed its check: for six elements, differences between mean shifts were 0.32 V off, where 0.25 was allowed and predicting no change gives 0.44. That supports a large change's direction, and not its size. The other quantities are unchecked. No measured shift was compared for Ce. Measured with Sc alone, in other stacks: −0.05 V for a whole film of its oxide, with fixed charge taken out (Adachi et al., ECS Transactions 11(4), 157, 2007).", "limits": "There is no silicon channel, gate metal or fixed charge, and the layer was put at the interface by hand. The potentials have no explicit long-range electrostatics. PET-MAD's energies favour large dipoles more than r²SCAN's do, so it probably exaggerates differences between layers. The slab's free faces can set its gap. The melt's height is fixed by an assumed volume for each oxide, which the added thickness mostly repeats.", "note": "This is one small glass. Its step scatters from glass to glass by 0.6 to 1.2 V, depending on the layer, so only the mean of many is a prediction. A state's shares are as the DFT code divides it among the atoms, and another division would give other shares.", "zero_of_the_shifts": "The blank only adds HfO₂ to HfO₂, which should shift nothing, yet its vacuum step lies 0.26 ± 0.05 V from that of the stack with no layer, for an unknown cause. So the zero of these shifts is unsure by about that much, and those from the blank were mostly more negative than the measured ones.", "threshold_shift_of_all_cells_V": {"mean": -0.417, "standard_error": 0.062, "cells": 126, "mean_from_the_stack_with_no_layer": -0.152}, "r2SCAN": {"vacuum_step_hafnia_less_silica_eV": -0.791, "slab_gap_eV": 1.252, "highest_filled_state_shares": {"O": 0.95, "Si": 0.0, "Hf": 0.04, "Sc": 0.0, "Ce": 0.0}, "lowest_empty_state_shares": {"O": 0.04, "Si": 0.0, "Hf": 0.0, "Sc": 0.0, "Ce": 0.96}, "threshold_shift_V": -0.827, "largest_force_left_eV_per_angstrom": 0.185, "dopants": {"Ce": {"effective_coordination_number": 4.97, "oxygen_bond_angstrom": 2.249, "share_of_its_oxygens_on_Si": 0.37, "share_of_its_oxygens_on_Hf": 0.58}, "Sc": {"effective_coordination_number": 5.55, "oxygen_bond_angstrom": 2.122, "share_of_its_oxygens_on_Si": 0.26, "share_of_its_oxygens_on_Hf": 0.68}}, "Si_O_Si_bridges": 43, "oxygens_on_one_Si": 10, "O_O_bonds": 0}, "structure_from_the_learned_potentials": {"cell_angstrom": [10.5, 10.5, 30.0], "elements": "O O O O O O Si Si O Si Si O Si Si O O O Si O O O O O Si O Si O O O O O O Si O O Si Si Si O Si O O O O Si O O O Si O O Si Si Si O Si O O O Si O Si O O O Si O O O Si O O O Hf O Hf O O Hf O O O O O Hf Hf O O O O O O Hf O Hf O O O O Hf O O O O O O Hf Hf Hf Hf O O Hf O O O Hf Hf O O O Hf O O O Hf Hf Hf O Hf O O O Hf Hf O O Hf O O O O O Hf Sc O O O Ce Sc Ce Ce Ce O O O O O O Sc O O O O O Sc", "tags": "0100101101011100000011111000011001011101100101010000111000100011111111112112211222121222121121121111222111121211222221222121222221211211121121111111111111111111111111", "positions_angstrom": [[6.141, 8.973, 7.782], [1.753, 4.406, 14.102], [9.391, 1.949, 9.542], [10.166, 5.298, 6.736], [0.939, 7.869, 10.442], [6.963, 2.756, 8.895], [8.339, 3.201, 9.663], [0.714, 9.398, 14.088], [1.742, 6.793, 5.964], [4.877, 8.617, 10.731], [8.683, 5.002, 7.342], [0.102, 9.016, 15.531], [7.504, 2.938, 12.651], [4.914, 9.139, 16.044], [5.403, 3.307, 6.937], [3.148, 7.397, 8.141], [1.824, 9.548, 8.465], [3.17, 6.574, 6.736], [3.683, 3.306, 8.915], [4.172, 9.455, 9.532], [7.285, 7.32, 13.255], [8.687, 2.116, 13.41], [9.017, 7.364, 11.219], [3.592, 3.431, 10.593], [4.475, 7.059, 10.55], [0.199, 6.823, 6.486], [8.494, 9.266, 7.058], [4.538, 7.1, 6.008], [6.724, 8.22, 5.487], [3.909, 1.995, 11.274], [3.416, 6.005, 12.9], [7.877, 6.436, 7.121], [0.592, 8.653, 9.052], [2.306, 4.113, 11.32], [10.077, 9.801, 9.536], [9.03, 0.403, 10.028], [0.082, 7.349, 11.726], [3.828, 9.62, 13.51], [7.638, 0.006, 9.296], [7.458, 7.418, 11.645], [2.693, 4.369, 17.099], [3.407, 5.007, 6.988], [8.854, 4.558, 8.916], [0.733, 5.961, 12.204], [5.357, 8.448, 6.425], [7.15, 4.178, 13.6], [4.016, 9.436, 6.767], [6.272, 1.893, 12.454], [8.147, 7.855, 6.276], [7.968, 3.675, 6.657], [6.979, 1.038, 6.949], [7.304, 10.127, 7.77], [4.675, 1.977, 12.732], [5.374, 5.749, 10.345], [9.69, 2.154, 15.898], [4.506, 4.257, 7.904], [0.11, 7.644, 7.888], [5.345, 5.358, 8.817], [4.144, 9.177, 12.022], [3.329, 9.028, 8.216], [9.567, 7.525, 5.508], [6.842, 2.643, 7.285], [8.038, 3.454, 11.211], [0.193, 0.327, 13.507], [6.508, 8.594, 10.98], [9.103, 0.545, 13.212], [4.839, 4.419, 11.085], [4.18, 0.7, 13.618], [6.793, 6.028, 11.057], [2.065, 5.102, 12.668], [0.009, 8.268, 13.086], [8.834, 0.259, 11.623], [10.314, 3.62, 24.511], [1.26, 5.731, 16.958], [5.369, 8.05, 17.141], [10.312, 10.31, 22.986], [5.063, 9.192, 22.698], [1.168, 2.755, 19.188], [5.095, 6.25, 20.29], [5.062, 6.47, 22.499], [5.063, 3.941, 22.689], [6.81, 3.621, 24.509], [3.297, 5.168, 20.815], [8.562, 9.196, 22.693], [4.842, 1.12, 20.325], [6.812, 5.059, 22.979], [10.315, 6.426, 24.451], [10.31, 1.177, 24.463], [7.317, 5.716, 15.878], [1.562, 9.191, 22.694], [6.704, 0.307, 20.862], [4.624, 2.406, 18.722], [1.562, 7.718, 24.083], [3.349, 10.386, 20.895], [3.107, 3.821, 19.233], [8.563, 3.946, 22.697], [10.327, 0.238, 20.877], [4.804, 8.711, 14.479], [1.428, 5.422, 18.989], [6.682, 9.209, 18.358], [5.07, 1.22, 22.502], [8.562, 6.473, 22.496], [3.309, 8.866, 24.513], [10.265, 7.535, 20.094], [6.426, 7.66, 19.714], [3.46, 9.69, 16.506], [5.879, 4.478, 16.897], [1.562, 2.472, 24.088], [8.31, 6.898, 20.344], [5.062, 7.72, 24.086], [10.073, 6.171, 15.738], [10.043, 0.531, 18.103], [10.315, 5.057, 22.98], [3.313, 6.424, 24.455], [1.567, 6.468, 22.497], [10.311, 8.868, 24.51], [3.312, 10.305, 22.985], [3.118, 9.055, 18.47], [6.812, 6.427, 24.454], [6.813, 8.869, 24.512], [8.564, 1.225, 22.502], [1.661, 0.933, 20.274], [1.564, 3.938, 22.693], [3.495, 7.556, 19.859], [3.314, 3.618, 24.51], [3.313, 5.056, 22.98], [8.562, 7.723, 24.081], [5.064, 2.473, 24.084], [3.315, 1.176, 24.454], [8.539, 0.807, 20.124], [1.558, 1.218, 22.505], [8.428, 9.055, 19.523], [4.929, 5.055, 18.666], [6.813, 10.311, 22.987], [9.956, 4.197, 19.331], [1.733, 7.62, 17.535], [10.411, 5.195, 20.964], [8.563, 2.472, 24.088], [4.888, 10.138, 18.849], [8.818, 2.709, 19.852], [6.817, 1.178, 24.462], [2.443, 0.617, 18.376], [8.28, 10.173, 14.303], [1.578, 6.84, 20.422], [0.811, 1.978, 17.194], [8.162, 8.827, 16.901], [2.303, 9.327, 13.893], [5.869, 10.449, 16.296], [8.002, 1.096, 16.332], [3.231, 3.535, 15.238], [5.412, 5.582, 13.613], [8.641, 7.725, 15.119], [10.261, 8.925, 18.212], [7.384, 0.679, 18.364], [4.348, 3.338, 13.518], [4.624, 5.3, 15.472], [8.707, 5.724, 18.837], [10.435, 4.132, 17.288], [7.539, 3.304, 16.913], [4.108, 1.222, 17.063], [1.484, 9.188, 19.616], [2.422, 1.892, 16.055], [3.182, 2.393, 20.687], [6.852, 5.426, 20.91], [5.0, 2.828, 16.173], [8.907, 4.341, 15.904]]}, "structure_after_r2SCAN": {"cell_angstrom": [10.5, 10.5, 30.0], "elements": "O O O O O O Si Si O Si Si O Si Si O O O Si O O O O O Si O Si O O O O O O Si O O Si Si Si O Si O O O O Si O O O Si O O Si Si Si O Si O O O Si O Si O O O Si O O O Si O O O Hf O Hf O O Hf O O O O O Hf Hf O O O O O O Hf O Hf O O O O Hf O O O O O O Hf Hf Hf Hf O O Hf O O O Hf Hf O O O Hf O O O Hf Hf Hf O Hf O O O Hf Hf O O Hf O O O O O Hf Sc O O O Ce Sc Ce Ce Ce O O O O O O Sc O O O O O Sc", "tags": "0100101101011100000011111000011001011101100101010000111000100011111111112112211222121222121121121111222111121211222221222121222221211211121121111111111111111111111111", "positions_angstrom": [[6.141, 8.973, 7.782], [1.548, 4.298, 13.924], [9.391, 1.949, 9.542], [10.166, 5.298, 6.736], [0.927, 7.86, 10.426], [6.963, 2.756, 8.895], [8.332, 3.207, 9.664], [0.638, 9.415, 14.014], [1.742, 6.793, 5.964], [4.85, 8.599, 10.728], [8.683, 5.002, 7.342], [-0.073, 9.044, 15.421], [7.521, 3.008, 12.648], [4.568, 9.122, 16.086], [5.403, 3.307, 6.937], [3.148, 7.397, 8.141], [1.824, 9.548, 8.465], [3.17, 6.574, 6.736], [3.683, 3.306, 8.915], [4.172, 9.455, 9.532], [7.21, 7.359, 13.235], [8.767, 2.162, 13.207], [8.96, 7.358, 11.185], [3.575, 3.426, 10.579], [4.432, 7.043, 10.562], [0.199, 6.823, 6.486], [8.494, 9.266, 7.058], [4.538, 7.1, 6.008], [6.724, 8.22, 5.487], [3.895, 2.012, 11.311], [3.312, 5.961, 12.912], [7.877, 6.436, 7.121], [0.592, 8.653, 9.052], [2.257, 4.116, 11.226], [10.077, 9.801, 9.536], [9.028, 0.398, 10.018], [0.022, 7.346, 11.671], [3.752, 9.642, 13.478], [7.638, 0.006, 9.296], [7.404, 7.406, 11.624], [2.111, 4.381, 17.019], [3.407, 5.007, 6.988], [8.854, 4.558, 8.916], [0.649, 5.948, 12.121], [5.357, 8.448, 6.425], [7.258, 4.19, 13.713], [4.016, 9.436, 6.767], [6.246, 1.99, 12.557], [8.147, 7.855, 6.276], [7.968, 3.675, 6.657], [6.979, 1.038, 6.949], [7.304, 10.127, 7.77], [4.635, 2.023, 12.78], [5.339, 5.734, 10.361], [9.229, 2.346, 15.726], [4.506, 4.257, 7.904], [0.11, 7.644, 7.888], [5.345, 5.358, 8.817], [4.121, 9.17, 12.019], [3.329, 9.028, 8.216], [9.567, 7.525, 5.508], [6.842, 2.643, 7.285], [7.948, 3.53, 11.18], [0.142, 0.36, 13.479], [6.476, 8.585, 10.95], [9.067, 0.589, 13.151], [4.806, 4.406, 11.094], [4.13, 0.712, 13.618], [6.754, 6.016, 11.067], [1.966, 5.072, 12.574], [-0.048, 8.293, 13.007], [8.797, 0.182, 11.596], [9.678, 3.734, 24.469], [0.743, 5.807, 16.932], [5.062, 8.032, 17.154], [9.676, 10.424, 22.943], [4.427, 9.306, 22.656], [0.624, 2.834, 19.079], [4.525, 6.333, 20.274], [4.426, 6.584, 22.457], [4.427, 4.054, 22.647], [6.175, 3.735, 24.466], [2.676, 5.299, 20.777], [7.926, 9.309, 22.65], [4.246, 1.198, 20.313], [6.176, 5.173, 22.937], [9.679, 6.54, 24.408], [9.674, 1.291, 24.42], [6.678, 5.661, 15.745], [0.926, 9.304, 22.652], [6.073, 0.37, 20.848], [3.995, 2.429, 18.71], [0.926, 7.832, 24.04], [2.727, 10.512, 20.843], [2.53, 3.941, 19.188], [7.927, 4.059, 22.654], [9.764, 0.331, 20.756], [4.634, 8.716, 14.511], [0.87, 5.46, 18.951], [6.205, 9.305, 18.376], [4.434, 1.333, 22.459], [7.926, 6.586, 22.454], [2.674, 8.98, 24.47], [9.652, 7.442, 19.72], [5.91, 7.726, 19.728], [3.088, 9.638, 16.502], [5.426, 4.474, 16.981], [0.926, 2.585, 24.045], [7.742, 6.851, 20.284], [4.426, 7.833, 24.043], [9.585, 6.286, 15.655], [9.491, 0.741, 17.797], [9.679, 5.171, 22.937], [2.677, 6.537, 24.412], [0.931, 6.581, 22.454], [9.675, 8.981, 24.467], [2.676, 10.418, 22.942], [2.568, 9.1, 18.482], [6.176, 6.541, 24.411], [6.177, 8.982, 24.469], [7.928, 1.339, 22.459], [1.085, 1.146, 20.251], [0.928, 4.052, 22.65], [2.986, 7.622, 19.814], [2.678, 3.732, 24.467], [2.678, 5.17, 22.937], [7.926, 7.836, 24.039], [4.428, 2.587, 24.041], [2.679, 1.29, 24.412], [7.917, 0.926, 20.204], [0.923, 1.332, 22.462], [7.915, 9.209, 19.557], [4.355, 5.078, 18.678], [6.177, 10.424, 22.944], [9.348, 4.282, 19.222], [1.228, 7.681, 17.543], [9.656, 5.311, 20.891], [7.927, 2.586, 24.046], [4.349, 10.202, 18.832], [8.291, 2.778, 19.822], [6.181, 1.292, 24.419], [1.751, 0.519, 18.368], [8.167, 10.244, 14.218], [1.017, 6.951, 20.343], [0.337, 2.171, 17.038], [7.823, 8.97, 16.908], [2.221, 9.337, 13.829], [5.487, 10.452, 16.371], [7.646, 1.197, 16.411], [2.889, 3.536, 15.208], [5.258, 5.571, 13.818], [8.449, 8.044, 15.016], [9.78, 9.141, 18.308], [6.865, 0.794, 18.402], [4.266, 3.36, 13.593], [4.176, 5.256, 15.534], [7.92, 5.626, 18.762], [9.877, 4.264, 17.195], [7.126, 3.358, 16.878], [3.66, 1.207, 17.072], [0.951, 9.02, 19.755], [2.04, 1.896, 16.037], [2.58, 2.541, 20.675], [6.243, 5.457, 20.884], [4.599, 2.818, 16.249], [8.361, 4.43, 15.682]]}, "run_times": ["melt and quench of 2 cells with the learned potential PET-MAD, 64 runs (166 atoms): 2,159 to 4,455 s each on 4 vCPUs (AMD EPYC, Intel Xeon).", "r²SCAN relaxation, 127 runs (166 atoms): 387 to 5,953 s each on 16 vCPUs (AMD EPYC, Intel Xeon).", "HSE06 single point, 4 runs (166 atoms): 468 to 1,099 s each on 16 vCPUs (AMD EPYC, Intel Xeon)."]}